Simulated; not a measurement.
{"film": "amorphous In–Zn oxide (In:Zn = 5:1)", "defect": "one Cl in place of an O", "series": "Cl atoms in place of O in amorphous In–Zn oxide (In:Zn = 5:1), from site to site", "method": "Plane-wave PAW DFT in our DFT code, at the one k-point (¼, ¼, ¼) and at the film's own fixed lattice. r²SCAN found the structures, with the middle of a smooth cutoff at 330 eV in the searches and then at 540 eV. HSE06, DD-PBE0 and HISS are single points at those structures, at 510 eV. DD-PBE0 has 1/ε∞ = 0.244 of exact exchange, by the film's calculated ε∞, and HISS is a double range-separated hybrid. An even number of electrons was relaxed without spin, and then tested for a lower magnetic state in r²SCAN, but not in the hybrids. \"HSE06, relaxed\" is no single point, but has each structure converged again in HSE06. At each charge DFT relaxed starting structures about the site. Where a first round of those gave a form of the wanted sort, with an even number of electrons, a learned potential proposed more. The lowest form of that sort was taken, which needn't be the lowest in the cell. Where hops were searched, it then settled, step by step, into any lower minimum that it reaches with its charge kept, either over less than 0.2 eV or, if that minimum is no hop away, by a way no higher than its lowest hop. The film wasn't annealed about it. At +1 it's the ion Cl⁻ at the chosen O's site, or within 2.5 Å of it. At −1, r²SCAN searched for a form that traps two further electrons on metals, of which one lies within 4.2 Å of that site or of the ion. Where there is none, or the level (+1/−1) lies over the conduction edge, it's a shallow donor as far as this search shows, and any such trap is at most metastable. Its starts had the ion at or beside its site, so that form and level are for an ion that has had no time to diffuse away. Parting into a neutral vacancy and a distant ion is often lower, and is estimated apart, where both were calculated. That adds the vacancy's formation energy to that of the added ion that is its cell's lowest in r²SCAN, with no interaction or barrier. Charge 0 wasn't searched, since all three traps of one electron that we tested gave it to the band in a larger cell. A formation energy has the Fermi level at the same method's conduction edge, counts Cl from ½Cl₂ and O from ½O₂ at rest, and has Kumagai and Oba's correction for a charge's images. A level (q/q′) is the Fermi level at which those charges' lowest forms tie. Unless they say otherwise, levels are counted from the same method's conduction edge in the perfect cell, with its atoms at rest, so a positive one is in the band. The valence edge is that cell's highest filled level, and a level under it means that the holes would rather be in the band. Two charges' forms may lie at different places, and what is calculated from both then includes the energy of that move. The edges are from a 2×2×2 mesh through Γ. Electrons that spread over more than a quarter of the atoms are the band's, and give no value. Atoms' charges and spins, lengths and harmonic wavenumbers are r²SCAN's, the last with all but the defect's own atoms held. A free energy adds the ideal gases, those atoms' modes and an O₂'s spin states, less the chosen O's three modes for each O of the film that those atoms include or replace, and no other change in the film's vibrations or edges. To see whether the glass itself had relaxed, each of r²SCAN's forms was undone and relaxed, which can miss a gain. A form one hop away wasn't, and may include one. It's the end of a hop that was recorded, and others may end lower. In, Ga and Zn count as bonded to O, F or N within 2.65, 2.35 and 2.5 Å, and to Cl within 0.35 more. Two anions are bonded within 2.1 Å, or 2.3 with Cl. A metal's count of O leaves out an added O₂. Its bond to O is broken or made if it passes that length by 0.15 Å on both sides. Coordinates are in Å from the middle of the defect's anions, or from the O that has most of a lone hole, as are a form's distances to the chosen site and to other forms. The film's change leaves out any atom that is added or taken out, with its bonds.", "film's_making": "The film is modelled by 7 cubic, periodic and stoichiometric cells of 174 atoms, with no surface and no hydrogen of their own. A learned potential cooled each from a melt, at 30 K/ps from 1,900 to 700 K, at no pressure. Most compositions were cooled more slowly, but those like this one then tend to crystallise. 1 more of this film's cells was dropped for beginning to crystallise. r²SCAN relaxed the cells to zero pressure, though a cube keeps a shear stress of about 1 GPa, and aged them: it put a vacancy (neutral, and +2) or a proton at each O, or a hydride beside each metal atom, relaxed, undid that and relaxed again, and kept any form that was over 0.04 eV lower with no O–O or metal–metal bond. A wider search can still find lower ones. A sputtered or ALD film isn't made so, and its structure may differ.", "known_errors": "At 30 sites of ten such defects in three compositions, r²SCAN's search was repeated with up to twice the starts and other random shakes. Of their 55 forms, 51 kept their energy within 0.05 eV. The other four differed by 0.3 to 0.5 eV (20 to 35% of r²SCAN's mean gap), two each way, so a search can miss a lower form. The two that fell were among the five traps beside F or Cl, so the level (+1/−1) may well be too high, there by 0.15 eV. In cells four times as large, relaxed again in r²SCAN at the lower cutoff and with no new search, 55 formation energies moved by 0.13 eV, and 39 levels by 0.12 (root mean squares; both about 9% of that gap). Those of charged added O, of two holes and of two trapped electrons moved by up to 0.5. At the same structures, 16 r²SCAN levels differed in VASP by 0.04 eV, and 47 formation energies by 0.08 (root mean squares; 3 and 6% of that gap). At 15 sites this defect's formation energy at +1 was higher there, by 0.13 eV (9%) on average, for a reason that we haven't traced. From each method's conduction edge, 27 two-electron levels of added O, and of N, F or Cl in an O's place, lay on average 0.60 eV higher in r²SCAN than in the RPA with G₀W₀'s edge, and 0.42 higher in HSE06 (20 and 14% of G₀W₀'s gap). DD-PBE0's and HISS's differed from the RPA's by 2 and 4% of it (root mean squares).", "lab_check": "No energy or level of this defect in an amorphous film was compared with a measurement, so those and their trends with composition are unchecked. In crystals, the enthalpies of making ZnCl₂, GaCl₃ and InCl₃ from their metals' oxides and Cl₂, with O₂ given off, were compared with measured ones, at 298 K and with r²SCAN's harmonic modes. HSE06's were 0.06 eV off for each Cl (a root mean square; 25% of these small enthalpies), within our bar of 0.2 eV, r²SCAN's 28%, DD-PBE0's 24% and HISS's 9%. HSE06's changes between metals were off by 12% of the measured changes, within our bar of 50%. None has dispersion, which would lower these open crystals, so errors may cancel there. HSE06's gap of amorphous InGaZnO₄ is 21% under measured ones, and DD-PBE0's and HISS's are 8 to 9% over.", "cell": {"atoms": "In60 Zn12 O102", "side_Å": 13.26, "film's_density_g/cm³": 6.63}, "site": "cell 7, site 101 (In3), an O that was chosen at random, apart from its cell's others", "that_O_in_the_perfect_film": {"its_metals_(and_how_many_O_each_has)": "In at 2.10 Å (5 O), In at 2.11 Å (6 O), In at 2.15 Å (5 O)", "Bader_charge_e": -1.27, "electron's_potential_energy_over_the_mean_at_O_eV": 0.14, "atoms_within_3.5_Å_of_it_xyz": "O 0.00 0.00 0.00; In 0.28 1.95 -0.72; In -0.33 -1.33 -1.62; In 1.88 -0.69 0.78; O 2.08 -1.11 -1.28; O -1.82 1.89 -1.03; O 0.98 -2.10 1.95; In -2.99 0.47 0.20; O -2.56 -0.76 -1.48; O -1.12 -2.89 -0.22; O 0.42 2.96 1.12; O 2.75 1.09 1.36; In -1.03 -2.35 2.03; O 0.93 1.59 -2.74; O -2.52 1.36 1.97"}, "cell's_gap_eV": {"r²SCAN": 0.7, "HSE06": 1.76, "DD-PBE0": 2.39, "HISS": 2.64, "HSE06, relaxed": 1.83}, "calculated_static_permittivity_in_the_correction": 15.4, "charges": [{"charge": "+1", "starting_structures": "26", "it_is": "a chloride ion", "its_anions": [{"atom": "Cl", "its_metals_(and_how_many_O_each_has)": "In at 2.65 Å (5 O), In at 2.77 Å (5 O), In at 2.81 Å (5 O), In at 2.88 Å (5 O)", "Bader_charge_e": -0.69}], "from_the_chosen_site_Å": 0.8, "film's_change": {"furthest_move": "Zn by 1.68 Å", "move_over_0.5_Å": "2 Zn, 9 O and 5 In", "bonds_broken": "6 In–O and 5 Zn–O", "bonds_made": "6 In–O and 5 Zn–O"}, "atoms_within_3.5_Å_xyz": "Cl 0.00 0.00 0.00; In 2.37 -1.17 0.04; In -2.70 0.40 -0.47; In -0.21 -1.37 -2.44; In -0.83 -2.41 1.33; O 1.91 -1.09 -2.05; O -2.39 1.38 1.31; O -1.70 1.87 -1.78; O 1.22 -2.60 1.15; O 0.59 3.09 0.28; O 3.00 0.86 0.47; O -2.72 -1.60 0.71; In 0.25 2.77 -1.72; O -0.98 -2.96 -1.02; O -2.34 -0.79 -2.18", "its_own_atoms'_wavenumbers_cm⁻¹": [249, 178, 135], "of_which_the_images'_correction_in_r²SCAN_eV": 0.07, "to_add_for_a_free_energy_eV": {"against": "1 bar of Cl₂ and 0.2 bar of O₂"}}, {"charge": "−1", "starting_structures": "47, of which 37 shared their charge with a band, or had no bond to hold it", "it_is": "a chloride ion, with two electrons trapped near it", "its_anions": [{"atom": "Cl", "its_metals_(and_how_many_O_each_has)": "In at 2.67 Å (5 O), In at 2.72 Å (5 O), In at 2.72 Å (4 O), In at 2.78 Å (5 O)", "Bader_charge_e": -0.69}], "trapped_electrons": {"of_the_highest_filled_level": "In with 4 O has 13% (and gains 0.47 e), In with 5 O has 11% (and gains 0.37 e), In with 4 O has 9% (and gains 0.28 e)", "closest_of_those_metals": "In–In at 3.11 Å, against 3.51 in the perfect film"}, "from_the_chosen_site_Å": 0.57, "film's_change": {"furthest_move": "O by 2.77 Å", "move_over_0.5_Å": "3 O and 3 In", "bonds_broken": "5 In–O", "bonds_made": "3 In–O and 2 Zn–O"}, "atoms_within_3.5_Å_xyz": "Cl 0.00 0.00 0.00; In 2.35 -1.25 0.25; In -0.24 -1.54 -2.23; In -2.69 0.40 -0.15; In 0.27 2.40 -1.38; O 1.90 -1.19 -1.87; O 1.09 -2.26 1.52; O -1.71 1.77 -1.61; O 0.43 2.92 0.64; In -0.92 -2.44 1.60; O 2.98 0.75 0.74; O -2.38 -0.84 -1.93; O -1.00 -3.03 -0.79; O -2.78 -1.69 0.87; O -0.15 1.76 3.01", "its_own_atoms'_wavenumbers_cm⁻¹": [262, 187, 158], "trapped_electrons'_Kohn–Sham_level_from_the_conduction_edge_eV": {"r²SCAN": 0.06, "HSE06": -0.38, "DD-PBE0": -0.97, "HISS": -0.8, "HSE06, relaxed": -0.61}, "of_which_the_images'_correction_in_r²SCAN_eV": 0.07, "to_add_for_a_free_energy_eV": {"against": "1 bar of Cl₂ and 0.2 bar of O₂"}}], "between_the_charges'_forms_in_r²SCAN_Å": {"+1 and −1": 0.3}, "levels_from_the_conduction_edge_eV": {"(+1/−1)": {"r²SCAN": 1.9, "HSE06": 1.74, "DD-PBE0": 1.47, "HISS": 1.49}}, "stablest_of_these_charges_at_the_conduction_edge,_before_any_hop": {"r²SCAN": "+1", "HSE06": "+1", "DD-PBE0": "+1", "HISS": "+1"}, "those_methods_agree_on_it": true, "notes": ["At charge +1, this is the form into which it settled while its hops were searched, 0.25 eV under the first search's lowest in r²SCAN. ", "At charge +1, relaxing in HSE06 led to another structure, with a move of 0.8 Å, so that has no value.", "At charge +1, the film doesn't go back once the defect is undone, but in r²SCAN stays 0.44 eV over where it began.", "At charge −1, in r²SCAN, the highest filled level lies over the conduction edge or within 0.3 eV of it, so in a larger cell the band may take its electrons.", "At charge −1, the film doesn't go back once the defect is undone, but in r²SCAN stays 0.10 eV over where it began.", "In r²SCAN, HSE06, DD-PBE0 and HISS it's a shallow donor here, unless the ion can leave its site behind, and this form at −1 is at most metastable."], "note_on_the_runs": "A run of rough relaxations has up to four, with the time of all and the steps of the longest.", "run_times": ["rough r²SCAN relaxations of a search, in our DFT code, 37 runs (174 atoms): 105 to 2,891 s each on 4 vCPUs (AMD EPYC, Intel Xeon).", "relaxations with a learned potential, and not DFT (174 atoms): 7 s on one shared H100.", "r²SCAN relaxation and single point, in our DFT code, 5 runs (174 atoms): 177 to 773 s each on 8 vCPUs (AMD EPYC, Intel Xeon).", "single points in HSE06, DD-PBE0, HISS, with the search for lower states, in our DFT code, 3 runs (174 atoms): 40 to 50 s each on one H100.", "HSE06 relaxation and single point, in our DFT code, 3 runs (174 atoms): 23 to 36 s each on one H100.", "r²SCAN force constants by finite differences, in our DFT code, 4 runs (174 atoms): 204 to 732 s each on 8 vCPUs (AMD EPYC, Intel Xeon).", "the molecule Cl₂ in each method, with its modes, in our DFT code (2 atoms): 284 s on 8 vCPUs (AMD EPYC 9755).", "the molecule O₂ in each method, in our DFT code (2 atoms): 76 s on one H200.", "rough r²SCAN relaxations of a search, in our DFT code (174 atoms): 8 s on one H200.", "r²SCAN relaxation and single point, in our DFT code (174 atoms): 17 s on one H200.", "single points in HSE06, DD-PBE0, HISS, with the search for lower states, in our DFT code (174 atoms): 43 s on one H200.", "HSE06 relaxation and single point, in our DFT code (174 atoms): 25 s on one H200.", "single points in r²SCAN, HSE06, DD-PBE0, HISS, with the search for lower states, in our DFT code (174 atoms): 135 s on one H200.", "single points in HSE06, with the search for lower states, in our DFT code (174 atoms): 39 s on one H200."]}